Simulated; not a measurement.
{"property": "hyperfine couplings of a paramagnetic defect, as ESR and ENDOR would see them", "host": "bulk hexagonal BN", "formula": "BN", "defect": "B on a site of N next to B on a site of N", "symbol": "B_N–B_N", "charge": 1, "spin_S": "1/2", "method": "Every coupling is calculated by DFT, and not measured, in the plane-wave PAW program VASP 6.6.1 (a patched build), with the tensors as in Szász, Hornos, Marsman and Gali (Phys. Rev. B 88, 075202). Each is under its method's name: the screened hybrid HSE06; DD-PBE0, an unscreened hybrid with a share of 1/ε∞ = 0.262 of exact exchange (with ε∞ from r²SCAN in our DFT code); the meta-GGA r²SCAN; or the GGA PBEsol. With less exact exchange a trapped carrier tends to spread further. The cell has 168 sites, on the measured lattice (Wyckoff, Crystal Structures, volume 1, 1963), with the Γ point alone, a cutoff of 400 eV and the PAW files B and N. The starting structure and the spin came from an earlier search over sites, shapes and spins, in r²SCAN and HSE06 in our DFT code. HSE06 relaxed it at that spin, aiming at forces under 0.05 eV/Å. Each method was then made self-consistent at that one structure and spin, from HSE06's orbitals. The contact term includes VASP's perturbative term for the core's polarisation at B and N, which VASP finds with a GGA's potential in every method. The calculation is scalar-relativistic, with no spin–orbit coupling, and so has no g shift and no orbital term. It has no vibrations either. Nuclear spins, moments and abundances are from EasySpin's table, after Stone (IAEA INDC(NDS)-0658 and 0650).", "lab_check": "For nuclei other than transition-metal guests' own, the method passed its check against 73 measured couplings of 45 centres: HSE06's median error in a coupling's size was 7%, with 65 within 30%. DD-PBE0's was 7%, r²SCAN's 10% and PBEsol's 19%. HSE06's median error in 16 measured quadrupole couplings' sizes was 8%, and 58 of 71 centres had the point group of their source's model. Signs weren't checked, and many of the measured values were read from abstracts or from others' tables. Another 8 measured centres have no finished calculation.", "known_error": "In tests in HSE06 on a few centres, the largest coupling of the atom with the most spin changed by up to 7% in a cell twice as large (5 centres, in SiC, AlN, Si₃N₄ and HfO₂), by up to 3% with a higher cutoff and finer grids (9 centres), and by under 1% when relaxed further (10). In the first two of those tests, weaker couplings changed by up to 11% and 6%. All of those were at the Γ point. For five more centres in smaller cells of InGaZnO₄, In₂O₃ and ZnO, three of them at a mean-value point, the higher cutoff and finer grids changed none by over 4%. In narrower gaps the spin reaches further, and the errors are larger: for Se⁺ in Si, in PBEsol, 512 sites on a mesh changed the nearest Si's coupling by about 20%, and a weaker one by over a factor of two. Each PAW file was tested on a few small radicals or free ions, against all-electron X2C in PySCF in the same functional, with the coupling's operator by our own code. Each isotope below has VASP's error in a for the worst test with s-like spin, and for the worst with pure p or d spin, whose a comes from polarisation alone, where there was such a test. Those errors are percentages of the all-electron HSE06 value, and a positive one lies on the side away from zero. With p or d spin, much of r²SCAN's and PBEsol's difference from HSE06 in a is this error in the core's treatment, so b and the atoms' spins compare the functionals more fairly. The field gradients weren't tested in that way. Quadrupole couplings of B, Zn, Ga, Ge and In may be somewhat off. Searching 61 defects again, with three times the random moves, found a lower state at 7 of their 183 stable charges (4%).", "definitions": "Couplings are for H = S·A·I, with the state's whole spin S, and include the sign of the isotope's magnetic moment. The isotropic part a is the contact term. The axial part b is half of the dipolar principal value of largest size, so an axial tensor has a + 2b along its axis and a − b across it. At g = 2, 28.0 MHz splits a line by 1 mT. Vzz is the electric field gradient's principal value of largest size, and η is |Vxx − Vyy|/|Vzz|. In the methods other than HSE06, b and Vzz are from the principal values whose axes lie nearest to HSE06's. An atom's spin is the net spin, in electrons, of all the space that is nearer to it than to any other atom, so a vacancy's is shared among its neighbours. The parts by angular momentum are those within its PAW sphere, which misses much of a diffuse orbital and can take in some of a neighbour's. Places are in Å from the defect's middle. They and the axes are in the Cartesian frame of the primitive cell below. A small v is a vacancy.", "structure_in_HSE06": {"in_words": "One B lies 0.37 Å from a 3-fold site of N, with 4 B at 1.56 to 1.81 Å. One B lies 0.35 Å from a 3-fold site of N, with 4 B at 1.57 to 1.81 Å. Those two atoms are 1.81 Å apart.", "atoms_as_element_x_y_z_spin": ["B -0.45 -0.79 0.01 0.25", "B 0.45 0.79 -0.01 0.25", "B 1.08 -0.63 -0.29 0.13", "B -1.97 -0.24 0.14 0.00", "B -0.76 1.85 0.13 0.00", "B 2.01 1.64 -0.09 0.01", "B -0.42 -2.57 -0.08 0.01"]}, "spin_on_all_atoms_by_element": {"HSE06": {"B": 0.66, "N": 0.34}, "DD-PBE0": {"B": 0.66, "N": 0.34}, "r²SCAN": {"B": 0.59, "N": 0.41}, "PBEsol": {"B": 0.55, "N": 0.45}}, "isotopes": {"¹¹B": {"I": "3/2", "γ/2π_MHz/T": 13.663, "Q_barn": 0.04059, "natural_abundance_percent": 80.1, "tests_on_radicals": {"with s-like spin": {"all_electron_a_in_HSE06_MHz": 375, "VASP's_error_percent": {"HSE06": 1, "r²SCAN": 2, "PBEsol": 4}}, "with pure p spin": {"all_electron_a_in_HSE06_MHz": -22.0, "VASP's_error_percent": {"HSE06": 99, "r²SCAN": -81, "PBEsol": 5}}, "VASP's_error_in_b_in_HSE06_percent": 2}}, "¹⁴N": {"I": "1", "γ/2π_MHz/T": 3.078, "Q_barn": 0.02044, "natural_abundance_percent": 99.632, "tests_on_radicals": {"with s-like spin": {"all_electron_a_in_HSE06_MHz": 127, "VASP's_error_percent": {"HSE06": 2, "r²SCAN": 13, "PBEsol": 5}}, "with pure p spin": {"all_electron_a_in_HSE06_MHz": 26.2, "VASP's_error_percent": {"HSE06": 6, "r²SCAN": 67, "PBEsol": 22}}, "VASP's_error_in_b_in_HSE06_percent": 3}}}, "about_the_shells": "No symmetry was imposed on the runs. The approximate point group has those of the crystal's operations that keep the nearby atoms within 0.07 Å (0.2 Å in a flexible network, if its bonds match), and the main spins and their couplings within 15%, in HSE06 or on a mesh if one was run. Spins and tensors are averaged over it, since the supercell and its k-point often have less symmetry than the defect. Where they split like nuclei by more than that, the group found is too low. A shell is the nuclei of one element that lie about as far from the defect's middle and whose principal values match within about 5% of the largest, by symmetry or by chance. Its values are their mean, and its place, neighbours and axis are those of one of them. Only the defect's own atoms, those with the most spin and the most strongly coupled are given, and none that lies nearly as close to the defect's image in the next cell. The values are for one frozen structure, whose spin can be gathered on fewer atoms than ESR finds. A real centre that hops or tunnels between like distortions shows their average, and one on another of the host's sites may differ.", "approximate_point_group": "Cs", "shells": [{"nucleus": "¹¹B", "count": 2, "role": "the defect's own and the one with the most spin in HSE06", "place_Å": "-0.45 -0.78 0.01", "neighbours": "4 B at 1.56 to 1.81 Å", "spin_on_each_atom": {"HSE06": 0.251, "DD-PBE0": 0.253, "r²SCAN": 0.235, "PBEsol": 0.201}, "spin_in_its_sphere_in_HSE06": {"s": 0.008, "p": 0.118}, "isotropic_a_MHz": {"HSE06": 14.3, "DD-PBE0": 14.4, "r²SCAN": 25.1, "PBEsol": 10.1}, "core's_part_of_a_in_HSE06_MHz": -18.8, "axial_b_MHz": {"HSE06": 14.6, "DD-PBE0": 14.7, "r²SCAN": 13.9, "PBEsol": 11.8}, "principal_values_in_HSE06_MHz": [43.4, -1.46, 0.87], "axis_of_b_in_HSE06": "0.27 -0.07 0.96", "quadrupole_coupling_eQVzz/h_MHz": {"HSE06": 4.38, "DD-PBE0": 4.39, "r²SCAN": 4.24, "PBEsol": 4.03}, "η_in_HSE06": 0.86}, {"nucleus": "¹¹B", "count": 1, "place_Å": "1.08 -0.63 -0.29", "from_the_nearest_atom_with_the_most_spin_Å": 1.56, "neighbours": "1 N at 1.33 Å and 2 B at 1.56 to 1.57 Å", "spin_on_each_atom": {"HSE06": 0.13, "DD-PBE0": 0.131, "r²SCAN": 0.111, "PBEsol": 0.098}, "spin_in_its_sphere_in_HSE06": {"s": 0.001, "p": 0.05}, "isotropic_a_MHz": {"HSE06": -8.56, "DD-PBE0": -8.52, "r²SCAN": -9.34, "PBEsol": -6.47}, "core's_part_of_a_in_HSE06_MHz": -8.45, "axial_b_MHz": {"HSE06": 6.13, "DD-PBE0": 6.22, "r²SCAN": 5.89, "PBEsol": 4.59}, "principal_values_in_HSE06_MHz": [-16.3, -13.1, 3.71], "axis_of_b_in_HSE06": "0.12 -0.07 0.99", "quadrupole_coupling_eQVzz/h_MHz": {"HSE06": -4.06, "DD-PBE0": -4.08, "r²SCAN": -4.1, "PBEsol": -3.7}, "η_in_HSE06": 0.25}, {"nucleus": "¹¹B", "count": 2, "place_Å": "-0.76 1.85 0.13", "from_the_nearest_atom_with_the_most_spin_Å": 1.62, "neighbours": "2 N at 1.41 to 1.42 Å and 1 B at 1.62 Å", "spin_on_each_atom": {"HSE06": -0.003, "DD-PBE0": -0.003, "r²SCAN": -0.004, "PBEsol": 0.001}, "spin_in_its_sphere_in_HSE06": {"s": -0.003, "p": -0.008}, "isotropic_a_MHz": {"HSE06": -11.7, "DD-PBE0": -11.8, "r²SCAN": -12.3, "PBEsol": -9.05}, "core's_part_of_a_in_HSE06_MHz": 1.22, "axial_b_MHz": {"HSE06": -0.95, "DD-PBE0": -0.96, "r²SCAN": -0.95, "PBEsol": -0.69}, "principal_values_in_HSE06_MHz": [-13.6, -11.6, -9.99], "quadrupole_coupling_eQVzz/h_MHz": {"HSE06": 4.28, "DD-PBE0": 4.29, "r²SCAN": 4.32, "PBEsol": 4.07}, "η_in_HSE06": 0.09}, {"nucleus": "¹⁴N", "count": 1, "place_Å": "2.22 -1.30 -0.27", "from_the_nearest_atom_with_the_most_spin_Å": 2.73, "neighbours": "3 B at 1.33 to 1.44 Å", "spin_on_each_atom": {"HSE06": 0.093, "DD-PBE0": 0.093, "r²SCAN": 0.091, "PBEsol": 0.087}, "spin_in_its_sphere_in_HSE06": {"s": 0.002, "p": 0.066}, "isotropic_a_MHz": {"HSE06": 3.11, "DD-PBE0": 3.11, "r²SCAN": 5.44, "PBEsol": 1.34}, "core's_part_of_a_in_HSE06_MHz": -5.13, "axial_b_MHz": {"HSE06": 5.2, "DD-PBE0": 5.2, "r²SCAN": 5.11, "PBEsol": 4.77}, "principal_values_in_HSE06_MHz": [13.5, -2.26, -1.91], "axis_of_b_in_HSE06": "-0.11 0.06 0.99", "quadrupole_coupling_eQVzz/h_MHz": {"HSE06": -1.12, "DD-PBE0": -1.11, "r²SCAN": -1.17, "PBEsol": -1.26}, "η_in_HSE06": 0.54}, {"nucleus": "¹⁴N", "count": 1, "place_Å": "-2.01 1.18 0.19", "from_the_nearest_atom_with_the_most_spin_Å": 2.51, "neighbours": "3 B at 1.40 to 1.42 Å", "spin_on_each_atom": {"HSE06": 0.08, "DD-PBE0": 0.079, "r²SCAN": 0.089, "PBEsol": 0.088}, "spin_in_its_sphere_in_HSE06": {"s": 0.002, "p": 0.058}, "isotropic_a_MHz": {"HSE06": 2.75, "DD-PBE0": 2.73, "r²SCAN": 4.98, "PBEsol": 1.61}, "core's_part_of_a_in_HSE06_MHz": -4.44, "axial_b_MHz": {"HSE06": 4.42, "DD-PBE0": 4.37, "r²SCAN": 4.92, "PBEsol": 4.71}, "principal_values_in_HSE06_MHz": [11.6, -1.81, -1.53], "axis_of_b_in_HSE06": "-0.11 0.07 0.99", "quadrupole_coupling_eQVzz/h_MHz": {"HSE06": 1.45, "DD-PBE0": 1.43, "r²SCAN": 1.55, "PBEsol": 1.69}, "η_in_HSE06": 0.59}, {"nucleus": "¹¹B", "count": 2, "place_Å": "-0.42 -2.57 -0.08", "from_the_nearest_atom_with_the_most_spin_Å": 1.79, "neighbours": "2 N at 1.44 to 1.45 Å and 1 B at 1.79 Å", "spin_on_each_atom": {"HSE06": 0.006, "DD-PBE0": 0.006, "r²SCAN": 0.004, "PBEsol": 0.007}, "spin_in_its_sphere_in_HSE06": {"s": -0.002, "p": -0.003}, "isotropic_a_MHz": {"HSE06": -8.67, "DD-PBE0": -8.78, "r²SCAN": -8.75, "PBEsol": -6.49}, "core's_part_of_a_in_HSE06_MHz": 0.27, "axial_b_MHz": {"HSE06": 0.61, "DD-PBE0": 0.61, "r²SCAN": 0.61, "PBEsol": 0.52}, "principal_values_in_HSE06_MHz": [-9.65, -8.9, -7.45], "axis_of_b_in_HSE06": "0.25 0.61 0.75", "quadrupole_coupling_eQVzz/h_MHz": {"HSE06": 3.55, "DD-PBE0": 3.57, "r²SCAN": 3.57, "PBEsol": 3.3}, "η_in_HSE06": 0.42}, {"nucleus": "¹⁴N", "count": 2, "place_Å": "0.70 -0.42 -3.35", "from_the_nearest_atom_with_the_most_spin_Å": 3.56, "neighbours": "3 B at 1.45 Å", "spin_on_each_atom": {"HSE06": 0.03, "DD-PBE0": 0.03, "r²SCAN": 0.034, "PBEsol": 0.035}, "spin_in_its_sphere_in_HSE06": {"s": 0.001, "p": 0.021}, "isotropic_a_MHz": {"HSE06": 2.71, "DD-PBE0": 2.73, "r²SCAN": 3.6, "PBEsol": 2.02}, "core's_part_of_a_in_HSE06_MHz": -1.53, "axial_b_MHz": {"HSE06": 1.65, "DD-PBE0": 1.64, "r²SCAN": 1.94, "PBEsol": 1.86}, "principal_values_in_HSE06_MHz": [6.02, 1.07, 1.06], "axis_of_b_in_HSE06": "-0.08 0.04 1.00", "quadrupole_coupling_eQVzz/h_MHz": {"HSE06": 0.1, "DD-PBE0": 0.09, "r²SCAN": 0.19, "PBEsol": 0.36}, "η_in_HSE06": 0.05}, {"nucleus": "¹¹B", "count": 1, "place_Å": "-3.22 1.89 0.07", "from_the_nearest_atom_with_the_most_spin_Å": 3.83, "neighbours": "3 N at 1.40 to 1.43 Å", "spin_on_each_atom": {"HSE06": 0.0, "DD-PBE0": 0.0, "r²SCAN": -0.001, "PBEsol": 0.001}, "spin_in_its_sphere_in_HSE06": {"s": -0.001, "p": -0.002}, "isotropic_a_MHz": {"HSE06": -3.66, "DD-PBE0": -3.64, "r²SCAN": -4.78, "PBEsol": -3.33}, "core's_part_of_a_in_HSE06_MHz": 0.42, "axial_b_MHz": {"HSE06": 0.63, "DD-PBE0": 0.63, "r²SCAN": 0.67, "PBEsol": 0.65}, "principal_values_in_HSE06_MHz": [-4.3, -4.29, -2.39], "axis_of_b_in_HSE06": "0.86 -0.50 0.13", "quadrupole_coupling_eQVzz/h_MHz": {"HSE06": 3.91, "DD-PBE0": 3.93, "r²SCAN": 3.96, "PBEsol": 3.65}, "η_in_HSE06": 0.04}], "agreement_between_methods": {"about": "Each is against HSE06. The overlap is 1 − Σ|s − s′|/Σ(|s| + |s′|) over all atoms, and is 1 where their spins are the same. The counts and the mean are over the shells above that have a principal value of 5 MHz or more in HSE06, and the mean is of the changes' sizes, in the principal value whose axis lies nearest to that of HSE06's largest. DD-PBE0 has nearly HSE06's share of exact exchange in this host, so their agreement is little test.", "DD-PBE0": {"overlap_of_the_atoms'_spins": 0.99, "shells_with_the_same_sign_of_a": "7 of 7", "same_strongest_shell": true, "mean_change_in_the_largest_principal_value_percent": 1}, "r²SCAN": {"overlap_of_the_atoms'_spins": 0.94, "shells_with_the_same_sign_of_a": "7 of 7", "same_strongest_shell": true, "mean_change_in_the_largest_principal_value_percent": 14}, "PBEsol": {"overlap_of_the_atoms'_spins": 0.86, "shells_with_the_same_sign_of_a": "7 of 7", "same_strongest_shell": true, "mean_change_in_the_largest_principal_value_percent": 17}}, "host_crystal": {"space_group": "P6_3/mmc", "primitive_cell_Å": ["2.5040 0.0000 0.0000", "-1.2520 2.1685 0.0000", "0.0000 0.0000 6.6610"], "supercell_matrix": [[-2, 3, -1], [-2, 3, 1], [5, 3, -1]], "nearest_image_Å": 12.8}, "run_times": ["a rough start in PBEsol or PBEsol+U, an HSE06 relaxation, and the couplings in HSE06 and then in the three other methods, in VASP (168 atoms): 2,144 s on 16 vCPUs (AMD EPYC)."]}